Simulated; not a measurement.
{"formula": "K3InP2", "space_group": "Ibam", "property": "refractive index and optical absorption", "method": {"name": "r²SCAN+rVV10 by independent particles, moved to HSE06's gap, without excitons, local fields, phonons or spin–orbit coupling", "program": "dft", "known_error": "In our tests on 54 crystals with direct gaps over 1.2 eV, it missed the refractive index measured below the gap by 3% on average, while Abbe numbers were about a quarter too high, and absorption near the edge was often only half the measured."}, "notes": ["The onsets share the error of HSE06's gap. In our tests on 150 semiconductors to which it gave 1 to 4 eV, HSE06 missed the measured gap by 0.3 eV on average, and was up to about 1 eV too narrow in ionic ones.", "The remaining notes are on the crystal's structure and ground state.", "The gap in r²SCAN+rVV10 is typically 20 to 30% too narrow, by our tests."], "caution": "Some of these results are doubtful; see the notes after them.", "structure": {"cell": {"a": 7.574, "b": 14.449, "c": 6.754}, "sites": [["K", "4a", 0, 0, 0.25], ["K", "8j", 0.2068, 0.3174, 0], ["In", "4b", 0.5, 0, 0.25], ["P", "8j", 0.1905, 0.5982, 0]], "relaxed_in": "r²SCAN+rVV10", "starting_structure": "a calculated one from the Materials Project"}, "values": {"refractive_index_at_long_wavelengths": 2.47, "electronic_permittivity": 6.12, "refractive_index_at_589_nm": 2.91, "refractive_index_at_589_nm_by_polarisation": {"along a": 2.86, "along b": 2.9, "along c": 2.97}, "birefringence_at_long_wavelengths": 0.108, "birefringence_at_589_nm": 0.106, "abbe_number": null, "onset_of_direct_absorption_at_1_per_μm_eV": 1.79, "onset_above_band_gap_eV": 0.16, "onset_of_direct_absorption_at_10_per_μm_eV": 2.46, "direct_absorption_at_589_nm_per_μm": 5.3, "efficiency_of_an_ideal_solar_cell_0.5_μm_thick_by_direct_absorption_percent": 25.1}, "ground_state": {"method": "r²SCAN+rVV10", "program": "dft", "energy_above_hull_meV_per_atom": 0, "magnetic_order": "none"}, "notes_on_the_results": {"notes": ["Every transition is moved up by 0.40 eV, which makes the least direct gap 1.65 eV, as in HSE06. The band gap in HSE06 is 1.63 eV, and without phonons nothing is absorbed between the two.", "The transition across r²SCAN+rVV10's least direct gap, at Γ, is forbidden or nearly so: its Kane energy 2|p|²/m is under 0.01 eV. The first transition at that point whose mean Kane energy is 1 eV or more lies 0.05 eV higher.", "Some polarisation reaches 1 per μm at 1.71 eV, and at 1.85 eV all of them do, a spread of 0.13 eV. By axis, it is first reached at 1.71 eV along a, 1.83 eV along b and 1.85 eV along c.", "Up to 9 eV, the mean ε₂, smoothed, has peaks of 9.5 at 4.1 eV and 9.0 at 4.6 eV.", "Light of 589 nm lies above the direct gap, so the index there is the real part of a complex one, which we haven't tested and which can change fast with the wavelength. The mean index rises by 0.2261 from 656 to 486 nm, for an Abbe number of 8.5, which doesn't count, since the crystal absorbs at or near those wavelengths.", "Sunlight (AM1.5G) offers 24.7 mA/cm² above the band gap of 1.63 eV, of which a film 500 nm thick on a mirror, with no reflection at its front, absorbs 20.6. With only the radiative loss of a perfect absorber with that gap, a film's efficiency would be 25.1%."]}, "run_times": {"this_property": ["HSE06 single point with band energies (12 atoms, 48 k-points, bands at 2 k-points): 1.7 min on 16 vCPUs (Intel Xeon).", "r²SCAN+rVV10 single point with independent-particle optics, 2 runs (12 atoms, 48 k-points): 19 s (1 k-point for the optics, 20 empty bands) and 2.7 min (65 empty bands) on 4 vCPUs (AMD EPYC).", "Together these used 40 vCPU-minutes."]}}